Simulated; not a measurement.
{"formula": "Ca3Ga4O9", "space_group": "Cmm2", "property": "orbital make-up of the electronic states", "method": {"name": "r²SCAN, with Löwdin's projections of the states", "program": "our DFT code", "known_error": "In our tests on 61 crystals, our DFT code and VASP agreed within 0.05 eV on a centre and 1 point on a share nine times in ten, but another choice of orbitals often changes a share by 10 to 60% of itself, and typically moves a centre by 0.1 eV, or by 0.3 for an early metal's d and 0.7 for a metal's p."}, "notes": ["Our DFT code projects the states on free atoms' orbitals, made orthogonal by Löwdin's method, and our own script averages over energy, so counts and shares are approximate.", "A shell's centre is the mean energy of the middle 80% of its filled states, over all its element's atoms, and its marks are the means around their 10% and 90% points. Its count includes its share of the bonds, so a formally empty shell has one too.", "What a shell has below the lowest energy that is counted, as in the 2s bands of N, O and F, is left out, so its count can be short.", "Energies are from the valence-band top, and states are counted down to −12 eV, or −17 for Ga 4s. A shell may have gaps between its marks, so its centre is a mean and needn't be a level. Weight in a distant band can pull a mark far out, and the centre too.", "The shares of the highest filled and the lowest empty state are means over any states that are degenerate with them. Those within 0.3 eV can differ, since a flatter band nearby can outweigh that state.", "The empty d shell of Ca is projected on for the shares, and not for the counts.", "The d shell of Ca is wide enough to take in part of the neighbours' states, so its weight in the filled states can be too high.", "The remaining notes are on the crystal's structure and ground state.", "The gap in r²SCAN is typically 20 to 30% too narrow, by our tests."], "caution": "Some of these results are doubtful; see the notes after them.", "structure": {"cell": {"a": 14.347, "b": 16.776, "c": 5.308}, "sites": [["Ca", "2a", 0, 0, 0], ["Ca", "4d", 0.2401, 0, 0.0519], ["Ca", "4e", 0, 0.4022, 0.0957], ["Ca", "8f", 0.1295, 0.2097, 0.0382], ["Ga", "4d", 0.3878, 0, 0.612], ["Ga", "4e", 0, 0.2624, 0.5321], ["Ga", "8f", 0.1088, 0.0941, 0.5149], ["Ga", "8f", 0.2005, 0.3346, 0.565], ["O", "2b", 0, 0.5, 0.7801], ["O", "4c", 0.25, 0.25, 0.7611], ["O", "4d", 0.1021, 0, 0.343], ["O", "4d", 0.3914, 0, 0.2727], ["O", "4e", 0, 0.1543, 0.4039], ["O", "4e", 0, 0.2718, 0.8691], ["O", "8f", 0.1006, 0.3048, 0.3646], ["O", "8f", 0.1133, 0.0899, 0.8506], ["O", "8f", 0.1697, 0.4149, 0.7782], ["O", "8f", 0.207, 0.1393, 0.3413]], "relaxed_in": "r²SCAN", "starting_structure": "a measured one from the Crystallography Open Database"}, "values": {"filled_shells": {"Ga 4s": {"electrons_per_atom": 0.5, "centre_eV": -5.31, "lower_mark_eV": -9.2, "upper_mark_eV": -3.6}, "Ga 4p": {"electrons_per_atom": 0.8, "centre_eV": -3.12, "lower_mark_eV": -5.0, "upper_mark_eV": -1.6}, "O 2p": {"electrons_per_atom": 5.1, "centre_eV": -1.96, "lower_mark_eV": -4.5, "upper_mark_eV": -0.5}}, "shares_within_0.3_eV_of_the_valence_band_top_percent": {"O 2p": 93, "Ca 3d": 3, "Ga 4p": 1, "the rest": 3}, "shares_within_0.3_eV_of_the_conduction_band_bottom_percent": {"Ga 4s": 24, "O 2p": 12, "Ga 4p": 2, "Ca 3d": 1, "the rest": 62}, "shares_of_the_highest_filled_state_percent": {"O 2p": 94, "Ca 3d": 2, "Ga 4p": 1, "the rest": 3}, "shares_of_the_lowest_empty_state_percent": {"Ga 4s": 24, "O 2p": 8, "Ga 4p": 1, "Ca 3d": 1, "the rest": 66}}, "ground_state": {"method": "r²SCAN", "program": "our DFT code", "energy_above_hull_meV_per_atom": 0, "magnetic_order": "none"}, "notes_on_the_results": {"notes": ["The rest of the states lies in shells that aren't named, such as most elements' outer s, or in no orbital, as between the atoms. At the conduction-band bottom it is so large that the named shells are a poor description. Most metals' empty p shells aren't projected on, so their neighbours' counts and shares take in part of that weight."]}, "run_times": {"this_property": ["Our DFT code, r²SCAN single point with density of states, 2 runs (48 atoms, 45 k-points, 275-point k-mesh for the density of states): 2.1 to 2.2 min each on 16 vCPUs (AMD EPYC).", "Of these, the runs added for the analysis of the shells used 34 vCPU-minutes.", "Of these, the runs added for the analysis of the band edges used 35 vCPU-minutes."]}}